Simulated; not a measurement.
{"formula": "SbSiTe3", "space_group": "R-3", "property": "one free layer's structure and bands, and the energy to peel it off the crystal", "method": {"name": "r²SCAN+rVV10, with HSE06 for the gap that is marked so", "program": "dft", "known_error": "In our tests its exfoliation energies lay within the wide scatter of measurements for three crystals and 35% under the one measurement for a fourth, the gaps of 11 monolayers were on average a fifth narrower than tunnelling spectra give on a substrate (which itself narrows them), and the ionisation energies of three dichalcogenides were within 0.15 eV of the usual values on a substrate, so that with the narrow gaps their affinities came out 0.4 to 0.6 eV too large, while wide-gap BN's ionisation energy was 1.5 eV too small. Those tests were all without HSE06."}, "notes": ["The layer's other figures leave out spin–orbit coupling.", "The shortest contact between the crystal's layers is Te–Te.", "The layer was relaxed with about 14 Å of vacuum between its images, keeping its symmetry, and wasn't tested for distortions or unstable vibrations. Its cell is converged to about 0.3% by its stress, with any steps made between relaxations in fixed cells.", "The space group and the ground state are the bulk crystal's, as are the sizes of the errors in the later notes, though their warnings about the method hold for the layer too.", "The remaining notes are on the crystal's structure and ground state.", "Without spin–orbit coupling, a narrow gap in r²SCAN+rVV10 of a compound of Sb, Te, Hg or Tl can be too wide as well as too narrow.", "With spin–orbit coupling a gap in r²SCAN+rVV10 is usually too narrow, so it needn't be nearer the real one than the gap without."], "caution": "Some of these results are doubtful; see the notes after them.", "structure": {"free_layer": {"layer_group_in_its_standard_setting": "p-31m", "cell": {"a": 7.183, "b": 7.183, "gamma": 120.0}, "columns": ["element", "x", "y", "height_Å"], "atoms": [["Sb", 0.3333, 0.6667, 0.0], ["Sb", 0.6667, 0.3333, 0.0], ["Si", 0.0, 0.0, -1.151], ["Si", 0.0, 0.0, 1.151], ["Te", 0.0, 0.6682, -1.961], ["Te", 0.3318, 0.3318, -1.961], ["Te", 0.6682, 0.0, -1.961], ["Te", 0.0, 0.3318, 1.961], ["Te", 0.3318, 0.0, 1.961], ["Te", 0.6682, 0.6682, 1.961]], "relaxed_in": "r²SCAN+rVV10"}, "bulk_crystal": {"cell": {"a": 7.204, "c": 21.635}, "sites": [["Sb", "6c", 0, 0, 0.1665], ["Si", "6c", 0, 0, 0.4468], ["Te", "18f", -0.0002, 0.3321, 0.5904]], "relaxed_in": "r²SCAN+rVV10", "starting_structure": "a calculated one from the Open Quantum Materials Database"}}, "values": {"exfoliation_energy_meV_per_Å2": 16.9, "exfoliation_energy_meV_per_atom": 76, "layer_band_gap_eV": 1.33, "layer_gap_is_direct": false, "layer_least_direct_gap_eV": 1.57, "layer_valence_top_at": "a point 0.5 of the way from Γ to M", "layer_conduction_bottom_at": "Γ", "layer_band_gap_hse06_eV": 1.57, "layer_band_gap_with_spin_orbit_eV": 1.13, "layer_ionisation_energy_eV": 5.12, "layer_electron_affinity_eV": 3.79, "layer_magnetic_order": "none", "layer_thickness_between_outermost_nuclei_Å": 3.92, "layer_strain_when_freed_percent": -0.3, "layer_spacing_in_the_crystal_Å": 7.21, "shortest_contact_between_layers_Å": 4.08}, "ground_state": {"method": "r²SCAN+rVV10", "program": "dft", "energy_above_hull_meV_per_atom": 0, "magnetic_order": "none"}, "notes_on_the_results": {"notes": ["Where the edges lie is less sure than the gap, since other valleys may come close.", "In HSE06, by the DFT code, at the same positions and without spin–orbit coupling, the layer's gap is 1.57 eV, indirect by 0.29 eV. The crystal's gap in HSE06 is 0.92 eV.", "In the DFT code's r²SCAN+rVV10, the layer's gap is 1.13 eV with spin–orbit coupling and 1.33 eV without."]}, "run_times": {"this_property": ["r²SCAN+rVV10 single point, 6 runs (10 atoms): from 13 s (12 k-points, cell with vacuum) to 36 s (25 k-points, cell with vacuum) on 4 vCPUs, summing to 2.6 min.", "r²SCAN+rVV10 single point, 3 runs (10 atoms, 5×5×5 k-mesh): 14 to 18 s each on 16 vCPUs, summing to 49 s.", "r²SCAN+rVV10 relaxation in a fixed cell, 3 runs (10 atoms, 25 k-points, cell with vacuum): from 15 s (3 steps) to 38 s (4 steps) on 16 vCPUs, summing to 88 s.", "r²SCAN+rVV10 single point with band energies, 7 runs (10 atoms, cell with vacuum): from 11 s (16 k-points, bands at 31 k-points) to 27 s (16 k-points, bands at 61 k-points) on 16 vCPUs, summing to 2.0 min.", "r²SCAN+rVV10 single point with band energies, 5 runs (10 atoms, bands at 12 k-points, cell with vacuum): from 15 s (16 k-points) to 41 s (12 k-points) on 4 vCPUs (AMD EPYC), summing to 1.7 min.", "HSE06 single point with band energies (10 atoms, 12 k-points, bands at 5 k-points, cell with vacuum): 75 s on 32 vCPUs (AMD EPYC).", "HSE06 single point with band energies (10 atoms, 4×4×4 k-mesh, bands at 2 k-points): 67 s on 16 vCPUs (AMD EPYC).", "r²SCAN+rVV10+SOC single point with band energies, 2 runs (10 atoms, 12 k-points, cell with vacuum): 99 s (bands at 11 k-points) and 4.3 min (with a search for the band edges) on 16 vCPUs (AMD EPYC).", "Together these used 4.0 vCPU-hours."]}}